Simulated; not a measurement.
{"formula": "Ce2ThO6", "space_group": "I4/mmm", "property": "effective masses", "method": {"name": "r²SCAN without spin–orbit coupling or phonons, as the bare bands' conductivity masses, averaged over each edge's carriers at 300 K", "program": "The DFT code and BoltzTraP2 26.3.1"}, "notes": ["A carrier's mass is the harmonic mean over directions.", "The distance to the next band is the least at one k-point, among the states within 0.1 eV of the edge.", "Values are capped at 50 mₑ. A heavier mass is only rough, and the interpolation's noise can make it far too light.", "In reality an actinide's 5f bands are much changed by spin–orbit coupling and by correlation, which are left out, so the figures for any edge that is made of them are only a rough guide.", "Coordinates of k are in the reciprocal axes of the conventional cell.", "The remaining notes are on the crystal's structure and ground state.", "The gap in r²SCAN is typically 20 to 30% too narrow, by our tests.", "With spin–orbit coupling a gap in r²SCAN is usually too narrow, so it needn't be nearer the real one than the gap without."], "caution": "Some of these results are doubtful; see the notes after them.", "values": {"electron_mass_mₑ": 16, "electron_masses_by_direction_mₑ": {"in the ab plane": 12, "along c": "over 50"}, "electron_density_of_states_mass_mₑ": 25, "effective_density_of_conduction_states_at_300_K_per_cm3": 3.2e+21, "conduction_bottom_at": "zone-boundary point k = (0.5, 0.5, 0)", "distance_to_the_next_conduction_band_eV": 0.0, "hole_mass_mₑ": 1.8, "hole_masses_by_direction_mₑ": {"in the ab plane": 1.4, "along c": 4.9}, "hole_density_of_states_mass_mₑ": 7.8, "effective_density_of_valence_states_at_300_K_per_cm3": 5.5e+20, "valence_top_at": "near k = (0.27, 0.27, 0.08)", "distance_to_the_next_valence_band_eV": 0.14}, "structure": {"cell": {"a": 3.886, "c": 16.48}, "sites": [["Ce", "4e", 0, 0, 0.3319], ["Th", "2a", 0, 0, 0], ["O", "4d", 0, 0.5, 0.25], ["O", "8g", 0, 0.5, 0.0855]], "relaxed_in": "r²SCAN", "starting_structure": "a calculated one from the Alexandria database"}, "ground_state": {"method": "r²SCAN", "program": "dft", "energy_above_hull_meV_per_atom": 8, "magnetic_order": "none"}, "notes_on_the_results": {"notes": ["Electrons, whose edge lies at the zone-boundary point k = (0.5, 0.5, 0): 11.5 mₑ in the ab plane and 100 along c, with a harmonic mean of 16.4. Their density-of-states mass, with all bands and valleys, is 25.1 mₑ. At the edge's own wavevector, the next band lies 0.07 eV higher. Among the states within 0.1 eV of the edge, that vertical distance falls to zero.", "The conduction band may be cerium's 4f, which r²SCAN misplaces."], "on_the_method": {"known_error": "We have no test on bands as narrow as its electrons', whose masses depend strongly on the functional, and whose real carriers often hop as small polarons."}}, "run_times": {"this_property": ["r²SCAN single point with band energies, 2 runs (9 atoms, 72 k-points): 7 s (bands at 1 k-point) and 33 s (bands at 60 k-points) on 4 vCPUs (Intel Xeon).", "r²SCAN single point with band energies, 4 runs (9 atoms, 72 k-points): from 7 s (bands at 265 k-points) to 12 s (bands at 288 k-points) on 16 vCPUs (Intel Xeon), summing to 38 s.", "BoltzTraP2, band interpolation and Boltzmann transport (9 atoms, 16 bands, 573 irreducible k-points): 24 s on 4 vCPUs (AMD EPYC).", "Together these used 14 vCPU-minutes."]}}